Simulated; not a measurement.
{"step": "Ir(MeCp)(cod)* → Ir(cyclo[CCH2CH2CHCHCH2CH2CH])(MeCp)* + H*", "covered_by": "H*, 10 in the cell, or 5.5 a nm²", "abbreviations": {"MeCp": "methylcyclopentadienyl, C6H7", "cod": "1,5-cyclooctadiene, C8H12"}, "face": "Ir(211)", "about": "Part of a network of reactions for the thermal atomic layer deposition of Ir on itself. The slab was cut from the crystal at rev-vdW-DF2's lattice (a = 3.859 Å), and is 8.5 Å thick, with its lowest 50% of atoms held. It has (111) terraces three atoms wide, between (100) steps. In rev-vdW-DF2's tests of this slab with Cl, CO and an adatom, a finer k-mesh than the energies' moved an energy of adsorption by up to 0.008 eV (0.4%), a wider cell (where the site was the same) by 0.009 eV (0.5%), and more held layers by 0.02 eV (1.2%), where the percentages are of those energies' mean size.", "method": "Plane-wave PAW DFT in our DFT code. rev-vdW-DF2 made the structures and vibrations, from starts that learned potentials proposed, and r²SCAN+rVV10, optB88-vdW and RPBE are single points on those structures. optB88-vdW is close kin to rev-vdW-DF2, so their agreement shows little. RPBE has no dispersion, so it binds large fragments too weakly, to the slab and to each other. A star marks what is adsorbed. Energies are electronic, with no zero-point energy unless they say so. PET-MAD ran with D3 dispersion. The slab is Ir120, with its lowest 60 atoms held, in a cell of 1.82 nm² by 27.5 Å, with a dipole correction. Its k-mesh is 2×2 shifted for structures and 2×2 shifted for energies, which are extrapolated from a Gaussian smearing of 0.2 eV. Each energy had a search for lower electronic states. rev-vdW-DF2's also tested for a magnet, and the other methods have spin only where it found one. In a bond or a structure the slab's atoms are marked (s) and the layer's (l), and z is from the slab's highest atom under the layer alone. Atoms count as bonded within 1.22 times the sum of their covalent radii plus 0.1 Å, and hollows of different stacking aren't told apart. Wavenumbers are with the slab held still, so by the reduced mass the stretch of a bond to one of its atoms is too low, by up to about half where that atom is much the lighter. The layer is held still too, so the stretch of a heavy atom's bond to one of its light atoms can be several times too low. The layer's copies are spectators, and whatever the equation names is added to them. Every structure has that same count, which stay whole on the slab but are arranged anew, and its energy is taken against the layer alone, as its own search arranged it, which needn't be the lowest way. What is added can squeeze the spectators into the rest of a small cell, which can cost more than on a wide face at this coverage. Only a metal atom that is added, bare or in a complex, may bond to spectators, and not if one of its ligands is their like. Any other bond to one counts as another species, and so as another step. Whether such a layer would form, or last at a process's temperature, isn't tested here. Each reactant and product is at its lowest found, in a cell of its own with the whole layer. But Ir(MeCp)(cod)* was sought by landing the free molecule, so a lower form may lie behind a barrier. A path may pass through such a form, and the values still count from the given one.", "the_layer_alone_in_rev-vdW-DF2": {"copies_by_their_bonds": {"H to 2 Ir": 10}}, "search": "The learned potential PET-MAD began 18 scans and 40 guesses with the bonds half made, tried tops in 64 further arrangements of the spectators, and refined the lowest. Another search began from a low pose of Ir(MeCp)(cod)* that DFT had relaxed, and DFT also tried pulling that apart. DFT tried only the lowest few paths, and a lower one may exist. Moves between sites, of the spectators too, are taken to be faster than the step.", "known_errors": ["Against 15 barriers of small molecules on Ru, Rh, Ir and NiAl, derived from measurements (three are those of functionals that match molecular beams, one of them RPBE), the mean absolute error was 0.41 eV (46% of the mean size) in rev-vdW-DF2, 0.50 (55%) in r²SCAN+rVV10, 0.35 (39%) in optB88-vdW and 0.16 (18%) in RPBE. On average rev-vdW-DF2 put the 7 from the gas 0.56 eV (77%) too low, the 5 splittings on the surface 0.29 eV (31%) too low and the 3 recombinations 0.28 eV (22%) too high. In rev-vdW-DF2, 29 differences between them of over 0.2 eV (0.87 on average) were 58% off, and 86% had the right sign. So rev-vdW-DF2 missed our pass mark (0.2 eV and 25%, with differences under 50% off and 85% right in sign). RPBE met it. Trends between faces are barely tested. No measured case had a halogen, a precursor or a large ligand, or was on Mo or a silicide.", "In all 26 whole reactions that were checked against tabulated enthalpies (of metal halides, carbonyls and RuO₄), all four methods put the way from the gaseous precursor to the film too far uphill, by a mean 1.6 to 1.9 eV a molecule (47% to 57% of the mean size). Their spread doesn't show this error, and how it's shared among the steps is unknown.", "That check is of clean faces. Among spectators only two values were checked, water's binding among O on Ru and CO's barrier to burning among O on Rh (with 0.44 of a layer, against the measured 0.5), and the mean absolute error was 0.18 eV (20% of the mean size) in rev-vdW-DF2, 0.33 (37%) in r²SCAN+rVV10, 0.18 (21%) in optB88-vdW and 0.27 (30%) in RPBE. These are too few for a pass.", "A lower arrangement may exist. A fragment that is no step's reactant has seldom had such a start.", "Of 161 random states and tops on covered faces, a search twice as long from another seed found one lower by over 0.1 eV for 29 (18%), by 1.12 eV at most, and only a higher one for 25. It found one for 1 of the 2 that had none.", "In 14 random cases with no spin in the narrower cells, VASP's r²SCAN+rVV10 gave the saddles' heights over their two ends within 0.008 eV of this program's on average (1.0% of their mean size), and 0.04 eV at worst."], "outcome": "The top is a saddle that was converged on DFT's forces, with a negative curvature along its mode. DFT relaxations from its two sides gave the structures before and after it. Those could stop at 0.05 eV/Å, so either may be a shelf and no true minimum.", "top_above_the_reactants_eV": {"covered": {"rev-vdW-DF2": 0.64, "r²SCAN+rVV10": 0.51, "optB88-vdW": 0.87, "RPBE": 0.97, "range": "0.46 eV, 62% of their mean size (0.36 eV without RPBE)"}, "clean": {"rev-vdW-DF2": 0.33, "r²SCAN+rVV10": 0.28, "optB88-vdW": 0.44, "RPBE": 0.38}}, "top_above_the_free_molecule_eV": {"covered": {"rev-vdW-DF2": -2.45, "r²SCAN+rVV10": -3.2, "optB88-vdW": -2.16, "RPBE": 1.12, "range": "4.32 eV, 194% of their mean size (1.04 eV without RPBE)", "signs": "differ, but only by RPBE's"}, "clean": {"rev-vdW-DF2": -4.04, "r²SCAN+rVV10": -4.79, "optB88-vdW": -3.81, "RPBE": -0.75}}, "rise_of_the_top_from_the_clean_face_eV": {"rev-vdW-DF2": 1.6, "r²SCAN+rVV10": 1.59, "optB88-vdW": 1.65, "RPBE": 1.86, "range": "0.27 eV, 16% of their mean size (0.06 eV without RPBE)", "signs": "agree"}, "rates": {"about": "By transition-state theory, at kT/h over the highest in free energy of the top and the two sides, with no tunnelling, diffusion or count of equivalent paths. Where two fragments meet, a constant is per site, and is to be multiplied by both coverages. The adsorbate's atoms vibrate harmonically on a rigid slab, with imaginary modes and those under 50 cm⁻¹ raised to that, which understates the entropy of what is loosely bound. They leave out the layer's own vibrations and the entropy of its arrangements. The products apart have no energy here, so no rise to them is counted.", "°C": [200, 300, 400], "forward": {"rev-vdW-DF2_zero_point_change_to_the_top_eV": -0.19, "rev-vdW-DF2_prefactor_over_the_top_at_300_°C_per_s": "1.6e+12", "log10_rate_constant_per_s": {"rev-vdW-DF2": [7.4, 8.2, 8.9], "r²SCAN+rVV10": [8.8, 9.5, 9.9], "optB88-vdW": [5.0, 6.3, 7.2], "RPBE": [3.9, 5.4, 6.5], "range": [4.9, 4.1, 3.4], "range_without_RPBE": [3.8, 3.2, 2.7]}}, "from_the_gas": {"about": "Of an ideal gas that is trapped at every collision, and then either leaves or takes this step, on 15 sites a nm². It assumes a free way to where the path begins, which may be a ready hole in the layer, so the real chance may be orders of magnitude lower.", "collisions_per_site_and_s_at_10_Pa": [4100.0, 3800.0, 3500.0], "log10_chance_per_collision_if_the_way_in_is_free": {"rev-vdW-DF2": [0.0, 0.0, 0.0], "r²SCAN+rVV10": [0.0, 0.0, 0.0], "optB88-vdW": [0.0, 0.0, 0.0], "RPBE": [-17.9, -16.0, -14.6], "range": [17.9, 16.0, 14.6], "range_without_RPBE": [0.0, 0.0, 0.0]}}}, "in_rev-vdW-DF2": {"apart": {"Ir(MeCp)(cod)*": "Ir to 2 Ir; C to 1 Ir (×4)", "H*": "H to 2 Ir"}, "along_the_path": {"before": {"eV_against_the_top_on_the_structures_mesh": -0.08, "parting_C17–H18_Å": 1.15, "bonded": "Ir to 5 Ir; C to 1 Ir (×6)"}, "top": {"eV_against_the_top_on_the_structures_mesh": 0.0, "parting_C17–H18_Å": 1.4, "bonded": "Ir to 5 Ir; C to 1 Ir (×6); H to 1 Ir"}, "after": {"eV_against_the_top_on_the_structures_mesh": -0.39, "parting_C17–H18_Å": 2.17, "bonded": "Ir to 5 Ir; C to 1 Ir (×6); H to 2 Ir"}}, "at_the_top": {"bonds_to_the_slab_Å": {"Ir1–Ir(s)": [2.65, 2.69, 2.78, 2.87, 2.9], "C6–Ir(s)": [2.21], "C9–Ir(s)": [2.12], "C11–Ir(s)": [2.17], "C13–Ir(s)": [2.22], "C17–Ir(s)": [2.09], "H18–Ir(s)": [1.8], "C25–Ir(s)": [2.15]}, "own_bonds_Å": {"C2–C6": 1.5, "Ir1–C7": 2.32, "C6–C7": 1.53, "C7–C9": 1.52, "C9–C11": 1.52, "C6–C13": 1.45, "C11–C13": 1.48, "Ir1–C15": 2.15, "Ir1–C17": 2.31, "C15–C17": 1.45, "C17–H18": 1.4, "C17–C19": 1.53, "C19–C22": 1.55, "C22–C25": 1.52, "Ir1–C27": 2.16, "C25–C27": 1.5, "C27–C29": 1.56, "C15–C32": 1.52, "C29–C32": 1.55}, "bader_charge_e": -0.15, "bader_charges_e": {"Ir1": 0.32, "C2": 0.02, "C6": -0.06, "C7": -0.1, "C9": -0.09, "C11": -0.09, "C13": -0.1, "C15": -0.07, "C17": -0.23, "C19": 0.04, "C22": 0.04, "C25": -0.1, "C27": -0.08, "C29": 0.03, "C32": 0.05}, "work_function_eV": {"the_layer_alone": 5.71, "with_it": 4.46}, "wavenumbers_cm-1": "737i 67 83 103 118 122 138 148 173 195 219 226 239 253 270 295 326 343 354 366 420 421 451 468 518 535 571 575 609 615 664 692 721 764 777 795 802 824 833 851 856 874 885 898 923 928 944 960 965 974 988 999 1002 1008 1032 1040 1070 1104 1136 1145 1174 1175 1178 1184 1199 1211 1219 1237 1251 1265 1286 1295 1303 1324 1332 1341 1350 1417 1420 1425 1431 1436 1449 1460 2889 2890 2902 2909 2938 2945 2948 2949 2954 2972 2980 2993 2999 3001 3009 3011 3016 3074", "to_the_nearest_spectators_Å": ["H10–H(l) 2.19", "H18–H(l) 2.27", "H3–H(l) 2.64"], "structure_Å": "Ir1 0.00 0.00 0.96; C2 3.49 1.22 2.78; H3 2.84 2.03 2.39; H4 3.17 1.02 3.82; H5 4.52 1.59 2.81; C6 3.37 -0.04 1.97; C7 2.01 -0.73 1.87; H8 1.66 -0.80 2.91; C9 2.39 -2.12 1.36; H10 1.68 -2.92 1.58; C11 3.82 -2.40 1.79; H12 3.99 -3.20 2.52; C13 4.38 -1.06 2.07; H14 5.30 -0.93 2.65; C15 -0.37 1.49 2.47; H16 0.12 2.42 2.17; C17 -1.70 1.19 1.97; H18 -2.18 2.34 1.33; C19 -2.79 0.66 2.89; H20 -2.53 0.93 3.93; H21 -3.71 1.23 2.66; C22 -3.13 -0.85 2.80; H23 -4.05 -1.00 2.23; H24 -3.34 -1.21 3.83; C25 -2.00 -1.68 2.22; H26 -2.18 -2.76 2.40; C27 -0.61 -1.27 2.60; H28 0.04 -2.15 2.52; C29 -0.40 -0.56 3.97; H30 0.41 -1.07 4.51; H31 -1.29 -0.70 4.60; C32 -0.06 0.95 3.85; H33 -0.58 1.54 4.63; H34 1.02 1.12 4.04; Ir(s) -0.29 1.61 -1.43; Ir(s) 0.23 -1.10 -1.43; Ir(s) 2.09 0.73 -0.72; Ir(s) -2.46 1.14 0.02; Ir(s) -1.99 -1.57 0.07; Ir(s) 4.48 -0.14 0.06; Ir(s) 2.67 -1.99 -0.73; Ir(s) 5.03 -2.89 0.06; H(l) 0.19 -3.81 0.25; H(l) -1.39 4.19 0.26; H(l) 4.09 3.96 1.09"}}, "notes": ["Ir(MeCp)(cod)* is bound differently on the clean face (Ir to 4 Ir; C to 1 Ir (×6)), so the two faces' values are of unlike states.", "In RPBE the reactant lies above the free molecule at this structure, so barriers and rates from that state mean little there."], "doubts": ["The barrier to getting through the layer from the gas has no estimate here, and may be what limits this step.", "Some of these results are doubtful; see the notes after them."], "notes_on_the_results": {"doubts": ["Ir(MeCp)(cod)* has a ring that lies on the surface, and holds its Ir by only one carbon, so it's well on the way to splitting.", "Ir(MeCp)(cod)* on the clean face has a ring that lies on the slab, and holds its Ir by only one carbon, so it's well on the way to splitting."]}, "run_times": ["a search for a fragment's layers with the learned potential PET-MAD (163 atoms): 3,599 s on 16 vCPUs (AMD EPYC).", "anneals by molecular dynamics, and relaxations with a learned potential, and not DFT (130 atoms): 64 s on one shared H100.", "relaxations with a learned potential, and not DFT (130 atoms): 1 s on one shared H100.", "rev-vdW-DF2 relaxation of a slab in our DFT code, 4 runs (130 atoms): 131 to 173 s each on 16 vCPUs (AMD EPYC).", "rev-vdW-DF2 single point on a slab in our DFT code, with a search for lower electronic states, 4 runs (130 to 164 atoms): 123 to 2,379 s each on 16 vCPUs (AMD EPYC, Intel Xeon).", "a search for a fragment's poses with the learned potential PET-MAD (154 atoms): 2,899 s on 16 vCPUs (Intel Xeon).", "a search for a step's saddles with the learned potential PET-MAD, 3 runs (154 to 164 atoms): 1,664 to 3,155 s each on 16 vCPUs (AMD EPYC).", "a search for a fragment's poses among spectators with the learned potential PET-MAD (164 atoms): 1,885 s on 16 vCPUs (AMD EPYC).", "rev-vdW-DF2 search for a saddle and its ends in our DFT code, with the learned potential PET-MAD choosing the steps, 3 runs (164 atoms): 2,619 to 11,151 s each on 16 vCPUs (AMD EPYC, Intel Xeon).", "r²SCAN+rVV10 single point on a slab in our DFT code, with a search for lower electronic states, 2 runs (130 to 164 atoms): 235 to 566 s each on 16 vCPUs (AMD EPYC, Intel Xeon).", "optB88-vdW single point on a slab in our DFT code, with a search for lower electronic states, 2 runs (130 to 164 atoms): 80 to 403 s each on 16 vCPUs (AMD EPYC, Intel Xeon).", "RPBE single point on a slab in our DFT code, with a search for lower electronic states, 2 runs (130 to 164 atoms): 65 to 80 s each on 16 vCPUs (AMD EPYC).", "rev-vdW-DF2 force constants of an adsorbate by finite differences in our DFT code, 6 runs (164 atoms): 1,521 to 1,862 s each on 16 vCPUs (AMD EPYC)."]}